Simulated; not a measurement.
{"formula": "Li2Ta2Ir2GaAl", "space_group": "P-4m2", "property": "relaxed structure and formation energy", "method": {"name": "r²SCAN", "program": "dft", "known_error": "On alloys and other crystals with few anions or none in our tests, it missed measured formation enthalpies by 0.05 eV per atom and volumes by 1.5% on average. Its competing phases and elements may have used any of our builds. Put on one zero, their energies agreed within 0.13 meV per atom in nine of ten, but about one magnetic run in fifty ended in another state."}, "notes": ["A learned potential took the relaxation's first steps, and DFT finished it. No distortion of lower symmetry was looked for, except any that an order of spins or orbitals brings, so the crystal may be unstable against one.", "The values with spin–orbit coupling rest on a further run, with no atom moved. All the others leave it out.", "The hull is built from a list of measured and predicted phases of these elements, in the same method. Most of those were relaxed by a learned potential and then loosely by DFT, which in a few left the potential's cell as it was.", "In our tests the cohesive energies of 22 transition metals missed by 0.4 eV per atom on average, and a compound carries its elements' errors in proportion.", "A label such as Ta1 counts that element's sites, in the structure's order.", "Our list of phases has no other structure of this formula, so none was compared.", "In an intermetallic compound, boride, carbide or silicide of a transition metal, the gap in r²SCAN can be too wide as well as too narrow."], "structure": {"cell": {"a": 4.329, "c": 6.124}, "sites": [["Li", "2g", 0, 0.5, 0.2472], ["Ta", "1a", 0, 0, 0], ["Ta", "1c", 0.5, 0.5, 0.5], ["Ir", "2g", 0, 0.5, 0.7474], ["Ga", "1b", 0.5, 0.5, 0], ["Al", "1d", 0, 0, 0.5]], "relaxed_in": "r²SCAN", "before_relaxation": {"source": "a calculated one from the Open Quantum Materials Database", "space_group": "P-4m2", "cell": {"a": 4.35, "c": 6.153}, "sites": [["Li", "2g", 0, 0.5, 0.2491], ["Ta", "1a", 0, 0, 0], ["Ta", "1c", 0.5, 0.5, 0.5], ["Ir", "2g", 0, 0.5, 0.7468], ["Ga", "1b", 0.5, 0.5, 0], ["Al", "1d", 0, 0, 0.5]]}}, "values": {"formation_energy_eV_per_atom": -0.705, "energy_above_hull_meV_per_atom": 0, "cohesive_energy_eV_per_atom": 5.67, "band_gap_eV": 0.79, "gap_is_direct": false, "least_direct_gap_eV": 1.69, "density_g_per_cm3": 12.4, "volume_Å3_per_atom": 14.34, "magnetic_order": "none", "formation_energy_with_spin_orbit_eV_per_atom": -0.71, "band_gap_with_spin_orbit_eV": 0.72, "least_direct_gap_with_spin_orbit_eV": 1.62, "dimensions_of_bonding": 3, "is_polar": false, "nearest_neighbours_Å": {"Ir–Al": 2.64, "Li–Ga": 2.64, "Li–Ta": 2.64, "Ta–Ir": 2.64}, "neighbours": {"Li": "4 Ta (2 at 2.64 and 2 at 2.66 Å), 2 Ga at 2.64 Å, 2 Al at 2.66 Å and 6 Ir at 3.06 Å", "Ta1": "4 Li at 2.64 Å, 4 Ir at 2.66 Å, 4 Ga at 3.06 Å and 2 Al at 3.06 Å", "Ta2": "4 Ir at 2.64 Å, 4 Li at 2.66 Å, 4 Al at 3.06 Å and 2 Ga at 3.06 Å", "Ir": "4 Ta (2 at 2.64 and 2 at 2.66 Å), 2 Al at 2.64 Å, 2 Ga at 2.66 Å and 6 Li at 3.06 Å", "Ga": "4 Li at 2.64 Å, 4 Ir at 2.66 Å and 6 Ta at 3.06 Å", "Al": "4 Ir at 2.64 Å, 4 Li at 2.66 Å and 6 Ta at 3.06 Å"}, "lowest_mixture_of_other_formulas": [{"formula": "LiTaIrAl", "space_group": "F-43m", "share_of_atoms": 0.5, "formation_energy_eV_per_atom": -0.751, "structure_is_from": "OQMD"}, {"formula": "LiTaIrGa", "space_group": "F-43m", "share_of_atoms": 0.5, "formation_energy_eV_per_atom": -0.656, "structure_is_from": "our own calculations"}], "energy_above_that_mixture_meV_per_atom": -1}, "notes_on_the_results": {"notes": ["The formation energy is relative to bcc Li, bcc Ta, fcc Ir, α-Ga and fcc Al.", "No moments survive from a start with parallel spins.", "The band gap is indirect, from a point near k = (0.25, 0.25, 0) to M. The least direct gap lies at M. Here k is in the reciprocal axes of the conventional cell."]}, "run_times": {"relaxation_and_ground_state": ["The learned potential PET-MAD, first guess at the structure, which DFT may not use (8 atoms): 11 s on 4 vCPUs (Intel Xeon).", "r²SCAN single point, 4 runs (8 atoms): from 8 s (96 k-points) to 16 s (432 k-points) on 4 vCPUs (Intel Xeon), summing to 51 s.", "r²SCAN relaxation (8 atoms, 150 k-points, 5 steps): 16 s on 4 vCPUs (Intel Xeon).", "r²SCAN single point with band energies, 4 runs (8 atoms, 245 k-points): from 11 s (bands at 11 k-points) to 19 s (bands at 124 k-points) on 4 vCPUs (Intel Xeon), summing to 57 s.", "r²SCAN+SOC single point with band energies (8 atoms, 96 k-points, bands at 10 k-points): 21 s on 4 vCPUs (Intel Xeon).", "Together these used 10 vCPU-minutes."]}}